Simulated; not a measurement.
{"formula": "Ni2PtAl", "space_group": "I-4m2", "property": "electric field gradients and quadrupole couplings", "method": {"name": "r²SCAN", "program": "our DFT code", "known_error": "These runs use our DFT code's usual PAW data, as the ground state did."}, "notes": ["The gradients are for atoms at rest. Vzz is the tensor's principal value of largest size. A coupling is the size of eQVzz/h, for the isotope's tabulated quadrupole moment Q (Stone, IAEA, INDC(NDS)-0833, 2021). A site's number counts its element's sites in the structure's order.", "Spin–orbit coupling is left out, which can move the gradients at and beside Pt. In our tests it moved some heavy elements' by next to nothing, and Bi's in Bi₂Se₃ by over half.", "We haven't compared a gradient at Pt with measurement, so the known error doesn't cover it.", "The gradients are those of the magnetic state, whose order, uneven filling of the orbitals or slight distortion can give a site a gradient or an asymmetry that the structure's symmetry forbids. Where it makes a site's atoms differ, the largest is given. An NQR line leaves out the hyperfine field of that order, which would split it.", "The remaining notes are on the crystal's structure and ground state.", "r²SCAN can give a metal moments that are too large, or that the real one lacks, and can choose the wrong order."], "caution": "Some of these results are doubtful; see the notes after them.", "structure": {"cell": {"a": 3.744, "c": 7.078}, "sites": [["Ni", "2a", 0, 0, 0], ["Ni", "2c", 0, 0.5, 0.25], ["Pt", "2b", 0, 0, 0.5], ["Al", "2d", 0, 0.5, 0.75]], "relaxed_in": "r²SCAN", "starting_structure": "a calculated one from the Alexandria database"}, "values": {"sites": {"Ni1": {"Vzz_1e21_V_per_m2": 1.35, "asymmetry": 0.0, "isotope": "61Ni", "quadrupole_coupling_size_MHz": 5.28, "highest_NQR_line_MHz": 2.64}, "Ni2": {"Vzz_1e21_V_per_m2": 2.06, "asymmetry": 0.0, "isotope": "61Ni", "quadrupole_coupling_size_MHz": 8.07, "highest_NQR_line_MHz": 4.03}, "Pt": {"Vzz_1e21_V_per_m2": 8.41, "asymmetry": 0.0, "Vzz_axis": "along c"}, "Al": {"Vzz_1e21_V_per_m2": -0.51, "asymmetry": 0.0, "isotope": "27Al", "quadrupole_coupling_size_MHz": 1.8, "highest_NQR_line_MHz": 0.54}}}, "ground_state": {"method": "r²SCAN", "program": "our DFT code", "energy_above_hull_meV_per_atom": 47, "magnetic_order": "ferromagnetic"}, "notes_on_the_results": {"notes": ["By Löwdin's projections in our DFT code, Pt's d orbitals hold 9.06 electrons, and dxy + dx²−y² − (dxz + dyz)/2 − dz² is −0.01, with z along the axis of Vzz. These counts move charge from anions to cations, so they compare only between sites with like neighbours, and to about 0.03 electron. A positive imbalance makes Vzz more positive, but uneven p orbitals, which aren't counted, often outweigh it.", "The gradient at Pt is what is left of large parts that cancel.", "The gradient at Ni1 and Ni2 is less sure than the known error says. In our repeats of gradients over 0.3 × 10²¹ V/m² that passed our other checks, our DFT code's and VASP's sizes differed by over a quarter at 17 of 48 sites of Ni, against 4% of the sites of most other elements.", "At Ni1, Ni2 and Al, a coarser mesh of k-points may change the gradient by up to a quarter, or by 0.04 × 10²¹ V/m² where it is small.", "The remaining notes are on the crystal's structure and ground state.", "The crystal lies 47 meV per atom above another structure of this formula, one built by analogy with a form of Ni₂PtGa, in space group P4/mmm."]}, "run_times": {"this_property": ["Our DFT code, r²SCAN single point with electric field gradients (4 atoms, 21,296 k-points, spin-polarised): 79 s on 16 vCPUs (Intel Xeon).", "Our DFT code, r²SCAN single point with electric field gradients on a coarser k-mesh as a check (4 atoms, 8,192 k-points, spin-polarised): 4.6 min on 4 vCPUs (Intel Xeon).", "Our DFT code, r²SCAN single point (4 atoms, 4,800 k-points, spin-polarised): 90 s on 4 vCPUs (AMD EPYC).", "Together these used 45 vCPU-minutes."]}}